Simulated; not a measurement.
{"formula": "CuNiAlF6", "space_group": "P-31c", "property": "altermagnetism and spin splitting", "method": {"name": "r²SCAN+U (U = 2.4 eV on Ni)", "program": "dft", "known_error": "Its classing of a given order agreed with a second analysis for all 137 antiferromagnets in our tests, so it is as sure as the calculated order and structure."}, "notes": ["These values belong to the calculated collinear order, which may well not be the real one, and another order would have others.", "The remaining notes are on the crystal's structure and ground state.", "In our tests on five chlorides and bromides, the gap in r²SCAN with a U was up to 1.5 eV too narrow. We have tested no fluoride, whose gap may be several eV too narrow.", "r²SCAN+U can choose the wrong magnetic order, or give one to a crystal that really has none."], "caution": "The crystal's structure or ground state is in some doubt; see the notes after the results.", "structure": {"cell": {"a": 5.07, "c": 9.211}, "sites": [["Cu", "2b", 0, 0, 0], ["Ni", "2c", "1/3", "2/3", 0.25], ["Al", "2d", "2/3", "1/3", 0.25], ["F", "12i", 0.0292, 0.3767, 0.6402]], "relaxed_in": "r²SCAN+U (U = 2.4 eV on Ni)", "starting_structure": "a calculated one from the Alexandria database"}, "values": {"is_altermagnet": false, "largest_spin_moment_within_a_sphere_μB": 1.73}, "ground_state": {"method": "r²SCAN+U", "program": "dft", "energy_above_hull_meV_per_atom": 138, "magnetic_order": "antiferromagnetic", "kind_of_order_is_decided_in_this_method": false}, "notes_on_the_results": {"notes": ["In the calculated order, spins are parallel out to 5.07 Å, and opposed in all of the Ni–Ni pairs at 5.46 Å and in all at 7.45 Å. The real crystal's pattern can be another.", "It isn't an altermagnet, since an inversion takes one spin's atoms to the other's, which makes the two spins' bands the same at every k-point. None of the orders that were searched is one.", "The remaining notes are on the crystal's structure and ground state.", "The magnetic order is undecided, since the lowest states are too close to rank with confidence."]}}